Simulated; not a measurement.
{"formula": "LiAlSi2O6", "space_group": "C2/c", "property": "the elastic constants, and the bulk, shear and Young's moduli", "method": {"name": "small strains, starting from the crystal as relaxed in r²SCAN+D3", "program": "our DFT code", "run_in": "r²SCAN+D3", "as_run": ["Our DFT code strained the relaxed crystal, in r²SCAN+D3."], "in_general": "The cell is strained slightly along each independent direction, its atoms are relaxed, and the elastic constants are read from the stresses, in the ground state's own method and magnetic order. The moduli are Hill's means for a dense polycrystal at 0 K. They say how a perfect crystal gives at first, and nothing of when it yields or breaks. Our DFT code, VASP or ABINIT gives the forces and stresses, and our own scripts fit the constants to them. Outside our DFT code they also relax the atoms, and they correct VASP's stress for its cutoff."}, "notes": ["Our DFT code strained the relaxed crystal, in r²SCAN+D3."], "values": {"bulk_modulus_in_GPa": 151, "shear_modulus_in_GPa": 87, "Young's_modulus_in_GPa": 220}, "structure": {"cell": {"a": 9.459, "b": 8.355, "c": 5.205, "beta": 110.37}, "sites": [["Li", "4e", 0, 0.2277, 0.25], ["Al", "4e", 0, 0.5921, 0.25], ["Si", "8f", 0.206, 0.094, 0.7412], ["O", "8f", 0.1093, 0.4166, 0.1422], ["O", "8f", 0.1352, 0.2684, 0.6996], ["O", "8f", 0.1433, 0.016, 0.4357]], "relaxed_in": "r²SCAN+D3", "starting_structure": "a measured one from the Crystallography Open Database"}, "notes_on_the_results": {"notes": ["Elastic constants in GPa (atoms relaxed under strains of about 1%, x along a and y in the plane of a and b): C₁₁ = 235, C₁₂ = 100, C₁₃ = 109, C₂₂ = 236, C₂₃ = 93.5, C₃₃ = 292, C₄₄ = 105, C₅₅ = 106, C₆₆ = 87.4, C₁₅ = 34.5, C₂₅ = 1.4, C₃₅ = −14.9, C₄₆ = 1.2.", "A polycrystal, by Hill's mean: bulk modulus 151 GPa, shear modulus 87.4 GPa, Young's modulus 220 GPa, Poisson's ratio 0.26."]}, "run_times": {"this_calculation": ["Our DFT code, r²SCAN+D3 relaxation in a fixed cell for the elastic constants, 9 runs (20 atoms, 96 k-points): from 10 s (4 steps) to 3.3 min (10 steps) on 16 vCPUs, summing to 10 min."]}}